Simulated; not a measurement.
{"formula": "Fe5Ni7", "space_group": "C2/m", "property": "magnetic moments under pressure", "method": {"name": "r²SCAN, from cells of slightly less and more volume with the shape and atoms relaxed, at 0 K", "program": "dft", "known_error": "In our tests of r²SCAN on three strongly magnetic metals, the net moment's fall with pressure was within 12% of the measured one in two of them, but three times too small in YFe₂, and in 29 crystals whose d ln m/d ln V was 1 or more, another meta-GGA found no magnetic order in half, and typically differed by a factor of two in the rest."}, "notes": ["The remaining notes are on the crystal's structure and ground state.", "r²SCAN puts the magnetic metals Cr, Fe and Co too low in energy beside many of their compounds, so one that has been made can seem unstable, most of all where that element is among its competing phases.", "r²SCAN can give a metal moments that are too large, or that the real one lacks, and can choose the wrong order."], "structure": {"cell": {"a": 10.682, "b": 3.446, "c": 7.235, "beta": 90.55}, "sites": [["Fe", "2a", 0, 0, 0], ["Fe", "4i", 0.1683, 0, 0.2432], ["Fe", "4i", 0.3382, 0, 0.4922], ["Ni", "2c", 0, 0, 0.5], ["Ni", "4i", 0.1658, 0, 0.7507], ["Ni", "4i", 0.3327, 0, 0.9988], ["Ni", "4i", 0.4977, 0, 0.7497]], "relaxed_in": "r²SCAN", "starting_structure": "a calculated one from the Alexandria database"}, "values": {"log_moment_slope_with_log_volume": 0.62, "hydrostatic_bulk_modulus_GPa": 192}, "ground_state": {"method": "r²SCAN", "program": "dft", "energy_above_hull_meV_per_atom": 46, "magnetic_order": "ferromagnetic"}, "notes_on_the_results": {"notes": ["With 2% less and more volume (steps of 0.02 in ln V), and the shape and atoms relaxed, in the same magnetic order, the pressure changes by +4.07 and −3.60 GPa, which is a bulk modulus of 192 GPa. Each 1% of volume changes a by 0.45%, b by 0.06% and c by 0.49%, and the angles too.", "The integral of the spin density's size, which is 1.83 μB per atom, changes by −1.19% when squeezed and by +1.29% when stretched, so d ln m/d ln V is 0.62. The net moment changes by −0.201 and +0.226 μB per formula unit."]}, "run_times": {"this_property": ["r²SCAN relaxation in a fixed cell, 9 runs (12 atoms, 750 k-points, spin-polarised): from 49 s to 69 s (both of those: 3 steps) on 16 vCPUs (AMD EPYC), summing to 9.1 min."]}}